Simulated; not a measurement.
{"film": "amorphous Ga–Zn oxide (Ga:Zn = 1:1)", "defect": "an oxygen vacancy", "method": "Plane-wave PAW DFT in VASP 6.6.1, with the potentials In_d, Ga_d_GW, Zn, O and H, at 450 eV, in a periodic amorphous cell of about 72 metal atoms, made self-consistent at the one k-point (¼, ¼, ¼). Each run begins with a rough one in PBEsol, which in a charged cell gives a BRMIX warning, as it starts from neutral atoms. Every run is a single point at a structure that r²SCAN relaxed in our DFT code, in a cell that a learned potential had quenched. A defect's structure is a minimum from a search about one site. It needn't be the lowest there, nor its charge the stable one. The cell has one defect for about 100 O, and a uniform background cancels any charge. Its O are matched to the perfect film's by the least movement, which also names any vacant site, and a distance from the defect is from the nearest of that site and its H. r²SCAN and LAK are meta-GGAs, and HSE06 is a screened hybrid. A hyperfine coupling, as ESR or ENDOR sees it, is between the cell's one unpaired electron and a nucleus, with the atoms at rest, scalar relativity and no spin–orbit coupling. It has an isotropic (Fermi contact) part and a dipolar one, and its principal values include both. The core's polarisation is included for O, and left out for the metals. The nuclear g-factors are 5.586 for ¹H, −0.758 for ¹⁷O, 1.231 for ¹¹⁵In, 1.344 for ⁶⁹Ga and 0.350 for ⁶⁷Zn, from PySCF's table. An atom's spin is that within its own sphere, so the atoms' spins add up to less than one, and H's small sphere holds only about 37% of a neutral H atom's. The spread is the share of the atoms over which the spin lies, by the participation ratio of their spins' sizes. The pattern's standard deviation is that in field of all the ESR lines together, resolved splittings included, from the couplings of all the cell's In, Ga and H, taken as those isotopes, over all directions, at a g of 2 and in a much greater field. It isn't one line's width, and where one nucleus gives most of it, ESR may see separate lines. In, Ga and Zn count as bonded to O within 2.65, 2.35 and 2.5 Å, and to H within 2.45, 2.2 and 2.25, and H to O within 1.3.", "film's_making": "The film is modelled by 8 cubic, periodic and stoichiometric cells of 162 atoms, with no surface and no hydrogen of their own. A learned potential cooled each from a melt, at 10 K/ps from 1,900 to 700 K, at no pressure. r²SCAN relaxed the cells to zero pressure, though a cube keeps a shear stress of about 1 GPa, and aged them: it put a vacancy (neutral, and +2) or a proton at each O, or a hydride beside each metal atom, relaxed, undid that and relaxed again, and kept any form that was over 0.04 eV lower with no O–O or metal–metal bond. A wider search can still find lower ones. A sputtered or ALD film isn't made so, and its structure may differ.", "known_errors": "Such a form is almost never the stable one, and many sites have none. Of about 2,100, 99% lay over the mean of the two neighbouring charges in HSE06, and a neutral H atom by 1.7 to 3.2 eV. In eight small radicals in r²SCAN, each element's largest principal values were on average within 3% of those of PySCF with all electrons. In another, whose spin lies in a p orbital of O, r²SCAN's isotropic part there was 50% too large, and HSE06's 4%. At a Zn with spin in its d shell, the core's term that is left out can exceed the isotropic coupling. In six defects' cells in r²SCAN, four k-points moved the largest isotropic coupling by at most 3%, though in three the gap closed, so a larger cell, which wasn't tried, might not hold the electron so. LAK's and HSE06's values are at r²SCAN's structure, and would differ at their own. No second code has repeated a film.", "lab_check": "Against the largest principal values at ten nuclei, of interstitial Zn in ZnSe, H in CaF₂, muonium in MgO and the radicals ZnH, GaO and InO, HSE06's median miss was 5%, with eight within 30%, which passes our bars of 15% and three quarters. r²SCAN's was 5%, and LAK's 6%. But the only Ga and In among them, in GaO and InO, were 46 and 68% too small in HSE06, 30 and 44% in r²SCAN, and 10 and 12% in LAK. We found no measured coupling of a vacancy, or in a film.", "series": "Hyperfine couplings: oxygen vacancies in amorphous Ga–Zn oxide (Ga:Zn = 1:1)", "cell": {"name": "cell 6, site 107", "atoms_with_no_defect": "Ga36 Zn36 O90", "side_Å": 12.66, "film's_density_g/cm³": 5.17}, "charge": "+1", "metals_about_the_vacant_site_in_the_perfect_film": "Ga2Zn", "atoms_within_4_Å_of_the_defect_or_described_below,_by_their_numbers_in_this_cell,_xyz_in_Å": "the vacant site: 0.00 0.00 0.00; Ga 17: -0.80 -1.24 -0.07; O 84: -1.83 0.06 0.73; Ga 4: -0.88 1.65 0.80; Zn 53: 1.77 -1.08 -0.27; O 103: 1.05 1.77 0.59; O 81: -1.42 -1.40 -1.81; O 119: 0.16 -0.80 2.89; O 75: 2.85 0.18 -1.13; O 146: -0.72 -3.02 0.49; O 160: 1.46 -1.98 -2.12; O 80: -1.12 3.08 -0.36; Ga 1: -0.05 -1.44 -3.01; Ga 26: 1.74 2.74 -0.91; O 130: 2.23 -2.38 1.12; Ga 30: 2.22 1.73 2.09; O 100: -1.43 2.06 2.49; Ga 23: 1.85 -1.40 2.74; O 151: 2.92 0.05 2.31; O 98: -2.12 1.55 -2.80; O 153: 0.97 2.70 -2.60; Zn 58: -0.63 0.86 3.80; Zn 56: 4.05 -3.05 1.48; Zn 64: -3.26 0.18 2.32", "electrons": "one more than O²⁻, OH⁻, H⁻ and H₂ need", "spin's_spread": {"r²SCAN": 0.045, "LAK": 0.045, "HSE06": 0.04}, "atom_with_the_most_spin_in_its_sphere": {"r²SCAN": "Ga 17", "LAK": "Ga 17", "HSE06": "Ga 17"}, "nuclei,_which_are_any_H_and_the_atoms_with_the_most_spin_or_contact_density": [{"nucleus": "⁶⁹Ga of atom 17", "neighbours": "O at 1.84, 1.85 and 1.87 Å; nearest metal Zn at 2.58 Å", "from_the_defect_Å": 1.48, "in_the_perfect_film": "O at 1.80, 1.82, 1.84 and 1.89 Å; nearest metal Ga at 2.80 Å", "moved_from_there_Å": 0.53, "spin_in_s,_p_and_d": {"r²SCAN": "0.073 0.111 0.015", "LAK": "0.077 0.113 0.014", "HSE06": "0.078 0.118 0.017"}, "isotropic_coupling_MHz": {"r²SCAN": 1373, "LAK": 1430, "HSE06": 1458}, "principal_values_MHz": {"r²SCAN": [1296, 1300, 1523], "LAK": [1348, 1352, 1590], "HSE06": [1377, 1381, 1617]}}, {"nucleus": "⁶⁷Zn of atom 53", "neighbours": "O at 1.88, 1.96 and 2.08 Å; nearest metal Ga at 2.58 Å", "from_the_defect_Å": 2.09, "in_the_perfect_film": "O at 1.90, 1.95, 1.98 and 2.09 Å; nearest metal Zn at 2.80 Å", "moved_from_there_Å": 0.19, "spin_in_s,_p_and_d": {"r²SCAN": "0.048 0.060 0.020", "LAK": "0.049 0.062 0.018", "HSE06": "0.052 0.062 0.018"}, "isotropic_coupling_MHz": {"r²SCAN": 214, "LAK": 207, "HSE06": 222}, "principal_values_MHz": {"r²SCAN": [199, 203, 239], "LAK": [192, 196, 233], "HSE06": [207, 211, 248]}}, {"nucleus": "¹⁷O of atom 84", "neighbours_(and_how_many_O_each_metal_has)": "Ga at 1.84 Å (3 O), Ga at 1.86 Å (4 O), Zn at 2.14 Å (4 O)", "from_the_defect_Å": 1.97, "in_the_perfect_film": "Ga at 1.82 Å (4 O), Ga at 1.93 Å (5 O), Zn at 1.97 Å (4 O)", "moved_from_there_Å": 1.07, "spin_in_s,_p_and_d": {"r²SCAN": "0.004 0.055 0.000", "LAK": "0.004 0.057 0.000", "HSE06": "0.004 0.054 0.000"}, "isotropic_coupling_MHz": {"r²SCAN": -30.8, "LAK": -32.3, "HSE06": -29.6}, "principal_values_MHz": {"r²SCAN": [-19.4, -19.8, -53.2], "LAK": [-21.1, -21.6, -54.1], "HSE06": [-17.9, -18.7, -52.1]}}, {"nucleus": "¹⁷O of atom 160", "neighbours_(and_how_many_O_each_metal_has)": "Ga at 1.83 Å (4 O), Zn at 2.07 Å (4 O), Zn at 2.07 Å (4 O), Zn at 2.08 Å (3 O)", "from_the_defect_Å": 3.25, "in_the_perfect_film": "Ga at 1.83 Å (4 O), Zn at 2.07 Å (4 O), Zn at 2.09 Å (4 O), Zn at 2.09 Å (4 O)", "moved_from_there_Å": 0.13, "spin_in_s,_p_and_d": {"r²SCAN": "0.004 0.052 0.000", "LAK": "0.004 0.051 0.000", "HSE06": "0.004 0.048 0.000"}, "isotropic_coupling_MHz": {"r²SCAN": -34.4, "LAK": -36.2, "HSE06": -33.6}, "principal_values_MHz": {"r²SCAN": [-24.0, -24.1, -55.2], "LAK": [-26.4, -26.8, -55.5], "HSE06": [-23.7, -23.8, -53.4]}}, {"nucleus": "⁶⁷Zn of atom 64", "neighbours": "O at 1.95, 2.00, 2.07 and 2.14 Å; nearest metal Ga at 2.98 Å", "from_the_defect_Å": 4.01, "in_the_perfect_film": "O at 1.93, 1.97, 2.04 and 2.06 Å; nearest metal Ga at 2.81 Å", "moved_from_there_Å": 0.35, "spin_in_s,_p_and_d": {"r²SCAN": "0.003 0.002 0.002", "LAK": "0.002 0.002 0.002", "HSE06": "0.002 0.002 0.001"}, "isotropic_coupling_MHz": {"r²SCAN": 11.4, "LAK": 10.0, "HSE06": 9.9}, "principal_values_MHz": {"r²SCAN": [10.7, 10.9, 12.7], "LAK": [9.2, 9.5, 11.4], "HSE06": [9.2, 9.4, 11.0]}}, {"nucleus": "⁶⁷Zn of atom 56", "neighbours": "O at 1.97, 1.99, 1.99 and 2.04 Å; nearest metal Ga at 2.77 Å", "from_the_defect_Å": 5.29, "in_the_perfect_film": "O at 1.97, 1.98, 1.99 and 2.05 Å; nearest metal Ga at 2.78 Å", "moved_from_there_Å": 0.11, "spin_in_s,_p_and_d": {"r²SCAN": "0.003 0.002 0.001", "LAK": "0.003 0.002 0.001", "HSE06": "0.002 0.002 0.001"}, "isotropic_coupling_MHz": {"r²SCAN": 12.4, "LAK": 11.2, "HSE06": 10.1}, "principal_values_MHz": {"r²SCAN": [11.8, 11.9, 13.4], "LAK": [10.6, 10.7, 12.2], "HSE06": [9.7, 9.7, 11.1]}}], "ESR_pattern's_standard_deviation_mT": {"whole": {"r²SCAN": 55.1, "LAK": 57.3, "HSE06": 58.5}, "without_the_nucleus_that_adds_most": {"r²SCAN": 2.3, "LAK": 2.3, "HSE06": 2.1}}, "run_times": ["r²SCAN single point with spin, and hyperfine couplings, in VASP (161 atoms): 1,007 s on 16 vCPUs (Intel Xeon).", "LAK single point with spin, and hyperfine couplings, in VASP (161 atoms): 2,067 s on 16 vCPUs (AMD EPYC).", "HSE06 single point with spin, and hyperfine couplings, in VASP (161 atoms): 3,343 s on 32 vCPUs (AMD EPYC)."]}